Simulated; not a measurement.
{"series": "on α-cristobalite SiO₂(101) with 4.9 single silanols per nm²: SiMe₃L binds at O–H and loses L as HL, helped by one MeNH₂ from the gas, which passes the proton on", "what_changes": "the ligand L", "about": "These values are gathered from the members' own records, and the series may have further members that aren't given here. A pair of members is compared in the methods that have both. The methods disagree on it if two put it in opposite orders, each by more than any stated margin, and it's otherwise too close to tell if one is within that margin. Signs are counted likewise. A percentage is null where the mean size is within the margin. Agreement between methods doesn't show that they're right.", "quantities": [{"quantity": "the barrier from the lowest earlier minimum on the surface to the saddle, in eV", "methods_and_checks": ["Plane-wave PAW DFT on slabs in the DFT code, with no zero-point terms. A learned potential proposed the structures, r²SCAN+rVV10 converged them, and any other method is a single point on those. This sort of step missed our check against measurements. Against 4 measured apparent activation energies, of silanes with silica's OH and of water with Al–CH₃, with zero-point terms added, r²SCAN+rVV10 was off by 0.27 eV on average (31% of their mean size), and too low in 2. On the same structures the error was 0.26 eV (30%) in HSE06-D3(BJ), 0.28 eV (33%) in rev-vdW-DF2, 0.48 eV (56%) in RPBE. Of 5 differences over 0.3 eV between those cases, r²SCAN+rVV10 had the right sign in 3, and was off by 0.45 eV (55%) on average. One reference was measured in supercritical CO₂, and one is our slope through two measured rates. No barrier of a metal precursor, or on a nitride, was checked. As a rough test of energies, one molecule's ligand exchanges in r²SCAN+rVV10 released this share of a whole cycle's measured heat, which includes the film's condensation: 72% for Al₂O₃. RPBE has no dispersion term, so can put a state that dispersion binds, as it does a large adsorbed molecule, far too high. The methods' agreement is therefore also counted without it. A value “on a cluster” is a hybrid's on the slab, corrected to the named method on a cluster that is cut from it, and so isn't independent of that hybrid's."], "members": [{"member": "NMe₂", "note": "Its own record lists a doubt.", "r²SCAN+rVV10": 1.09, "CCSD(T) on a cluster": 1.15, "HSE06-D3(BJ)": 1.2, "rev-vdW-DF2": 1.11, "RPBE": 1.26, "ωB97M-V": 1.13}, {"member": "OMe", "note": "Its own record lists a doubt. Its saddle is very loose, or another motion's.", "r²SCAN+rVV10": 1.14, "CCSD(T) on a cluster": 1.19, "HSE06-D3(BJ)": 1.23, "rev-vdW-DF2": 1.22, "RPBE": 1.56, "ωB97M-V": 1.18}], "agreement": {"margin": 0.03, "all methods but CCSD(T) on a cluster and RPBE": {"on_each_member's_sign": {"agree": 2, "disagree": 0}, "on_each_pair's_order": {"agree": 0, "disagree": 0, "too_close_to_tell": 1}}, "all methods": {"on_each_member's_sign": {"agree": 2, "disagree": 0}, "on_each_pair's_order": {"agree": 0, "disagree": 0, "too_close_to_tell": 1}}, "HSE06-D3(BJ) against r²SCAN+rVV10": {"on_each_member's_sign": {"agree": 2, "disagree": 0}, "on_each_pair's_order": {"agree": 0, "disagree": 0, "too_close_to_tell": 1}, "mean_difference": 0.1, "mean_absolute_difference_as_percent_of_the_mean_size": 9.0, "mean_absolute_difference_in_changes_between_members_as_percent_of_their_mean_size": 40.0}, "rev-vdW-DF2 against r²SCAN+rVV10": {"on_each_member's_sign": {"agree": 2, "disagree": 0}, "on_each_pair's_order": {"agree": 1, "disagree": 0}, "mean_difference": 0.05, "mean_absolute_difference_as_percent_of_the_mean_size": 4.5, "mean_absolute_difference_in_changes_between_members_as_percent_of_their_mean_size": 120.0}, "ωB97M-V against r²SCAN+rVV10": {"on_each_member's_sign": {"agree": 2, "disagree": 0}, "on_each_pair's_order": {"agree": 1, "disagree": 0}, "mean_difference": 0.04, "mean_absolute_difference_as_percent_of_the_mean_size": 3.6, "mean_absolute_difference_in_changes_between_members_as_percent_of_their_mean_size": 0.0}, "CCSD(T) on a cluster against r²SCAN+rVV10": {"on_each_member's_sign": {"agree": 2, "disagree": 0}, "on_each_pair's_order": {"agree": 1, "disagree": 0}, "mean_difference": 0.055, "mean_absolute_difference_as_percent_of_the_mean_size": 4.9, "mean_absolute_difference_in_changes_between_members_as_percent_of_their_mean_size": 20.0}, "RPBE against r²SCAN+rVV10": {"on_each_member's_sign": {"agree": 2, "disagree": 0}, "on_each_pair's_order": {"agree": 1, "disagree": 0}, "mean_difference": 0.295, "mean_absolute_difference_as_percent_of_the_mean_size": 26.5, "mean_absolute_difference_in_changes_between_members_as_percent_of_their_mean_size": 500.0}}}, {"quantity": "the largest rise on the whole way from the reactants to the products, any desorption included, in eV", "methods_and_checks": ["Plane-wave PAW DFT on slabs in the DFT code, with no zero-point terms. A learned potential proposed the structures, r²SCAN+rVV10 converged them, and any other method is a single point on those. This sort of step missed our check against measurements. Against 4 measured apparent activation energies, of silanes with silica's OH and of water with Al–CH₃, with zero-point terms added, r²SCAN+rVV10 was off by 0.27 eV on average (31% of their mean size), and too low in 2. On the same structures the error was 0.26 eV (30%) in HSE06-D3(BJ), 0.28 eV (33%) in rev-vdW-DF2, 0.48 eV (56%) in RPBE. Of 5 differences over 0.3 eV between those cases, r²SCAN+rVV10 had the right sign in 3, and was off by 0.45 eV (55%) on average. One reference was measured in supercritical CO₂, and one is our slope through two measured rates. No barrier of a metal precursor, or on a nitride, was checked. As a rough test of energies, one molecule's ligand exchanges in r²SCAN+rVV10 released this share of a whole cycle's measured heat, which includes the film's condensation: 72% for Al₂O₃. RPBE has no dispersion term, so can put a state that dispersion binds, as it does a large adsorbed molecule, far too high. The methods' agreement is therefore also counted without it. A value “on a cluster” is a hybrid's on the slab, corrected to the named method on a cluster that is cut from it, and so isn't independent of that hybrid's."], "members": [{"member": "NMe₂", "note": "Its own record lists a doubt.", "r²SCAN+rVV10": 1.09, "CCSD(T) on a cluster": 1.15, "HSE06-D3(BJ)": 1.2, "rev-vdW-DF2": 1.11, "RPBE": 1.26, "ωB97M-V": 1.13}, {"member": "OMe", "note": "Its own record lists a doubt.", "r²SCAN+rVV10": 1.45, "CCSD(T) on a cluster": 1.33, "HSE06-D3(BJ)": 1.34, "rev-vdW-DF2": 1.42, "RPBE": 1.56, "ωB97M-V": 1.34}], "agreement": {"margin": 0.03, "all methods but CCSD(T) on a cluster and RPBE": {"on_each_member's_sign": {"agree": 2, "disagree": 0}, "on_each_pair's_order": {"agree": 1, "disagree": 0}}, "all methods": {"on_each_member's_sign": {"agree": 2, "disagree": 0}, "on_each_pair's_order": {"agree": 1, "disagree": 0}}, "HSE06-D3(BJ) against r²SCAN+rVV10": {"on_each_member's_sign": {"agree": 2, "disagree": 0}, "on_each_pair's_order": {"agree": 1, "disagree": 0}, "mean_difference": 0.0, "mean_absolute_difference_as_percent_of_the_mean_size": 8.7, "mean_absolute_difference_in_changes_between_members_as_percent_of_their_mean_size": 61.1}, "rev-vdW-DF2 against r²SCAN+rVV10": {"on_each_member's_sign": {"agree": 2, "disagree": 0}, "on_each_pair's_order": {"agree": 1, "disagree": 0}, "mean_difference": -0.005, "mean_absolute_difference_as_percent_of_the_mean_size": 2.0, "mean_absolute_difference_in_changes_between_members_as_percent_of_their_mean_size": 13.9}, "ωB97M-V against r²SCAN+rVV10": {"on_each_member's_sign": {"agree": 2, "disagree": 0}, "on_each_pair's_order": {"agree": 1, "disagree": 0}, "mean_difference": -0.035, "mean_absolute_difference_as_percent_of_the_mean_size": 5.9, "mean_absolute_difference_in_changes_between_members_as_percent_of_their_mean_size": 41.7}, "CCSD(T) on a cluster against r²SCAN+rVV10": {"on_each_member's_sign": {"agree": 2, "disagree": 0}, "on_each_pair's_order": {"agree": 1, "disagree": 0}, "mean_difference": -0.03, "mean_absolute_difference_as_percent_of_the_mean_size": 7.1, "mean_absolute_difference_in_changes_between_members_as_percent_of_their_mean_size": 50.0}, "RPBE against r²SCAN+rVV10": {"on_each_member's_sign": {"agree": 2, "disagree": 0}, "on_each_pair's_order": {"agree": 1, "disagree": 0}, "mean_difference": 0.14, "mean_absolute_difference_as_percent_of_the_mean_size": 11.0, "mean_absolute_difference_in_changes_between_members_as_percent_of_their_mean_size": 16.7}}}, {"quantity": "the saddle's energy from the gas, in eV", "methods_and_checks": ["Plane-wave PAW DFT on slabs in the DFT code, with no zero-point terms. A learned potential proposed the structures, r²SCAN+rVV10 converged them, and any other method is a single point on those. This sort of step missed our check against measurements. Against 4 measured apparent activation energies, of silanes with silica's OH and of water with Al–CH₃, with zero-point terms added, r²SCAN+rVV10 was off by 0.27 eV on average (31% of their mean size), and too low in 2. On the same structures the error was 0.26 eV (30%) in HSE06-D3(BJ), 0.28 eV (33%) in rev-vdW-DF2, 0.48 eV (56%) in RPBE. Of 5 differences over 0.3 eV between those cases, r²SCAN+rVV10 had the right sign in 3, and was off by 0.45 eV (55%) on average. One reference was measured in supercritical CO₂, and one is our slope through two measured rates. No barrier of a metal precursor, or on a nitride, was checked. As a rough test of energies, one molecule's ligand exchanges in r²SCAN+rVV10 released this share of a whole cycle's measured heat, which includes the film's condensation: 72% for Al₂O₃. RPBE has no dispersion term, so can put a state that dispersion binds, as it does a large adsorbed molecule, far too high. The methods' agreement is therefore also counted without it. A value “on a cluster” is a hybrid's on the slab, corrected to the named method on a cluster that is cut from it, and so isn't independent of that hybrid's."], "members": [{"member": "NMe₂", "note": "Its own record lists a doubt.", "r²SCAN+rVV10": -0.72, "CCSD(T) on a cluster": -0.57, "HSE06-D3(BJ)": -0.63, "rev-vdW-DF2": -0.61, "RPBE": 1.02, "ωB97M-V": -0.59}, {"member": "OMe", "note": "Its own record lists a doubt. Its saddle is very loose, or another motion's.", "r²SCAN+rVV10": -0.54, "CCSD(T) on a cluster": -0.41, "HSE06-D3(BJ)": -0.49, "rev-vdW-DF2": -0.39, "RPBE": 1.23, "ωB97M-V": -0.42}], "agreement": {"margin": 0.03, "all methods but CCSD(T) on a cluster and RPBE": {"on_each_member's_sign": {"agree": 2, "disagree": 0}, "on_each_pair's_order": {"agree": 1, "disagree": 0}}, "all methods": {"on_each_member's_sign": {"agree": 0, "disagree": 2}, "on_each_pair's_order": {"agree": 1, "disagree": 0}}, "HSE06-D3(BJ) against r²SCAN+rVV10": {"on_each_member's_sign": {"agree": 2, "disagree": 0}, "on_each_pair's_order": {"agree": 1, "disagree": 0}, "mean_difference": 0.07, "mean_absolute_difference_as_percent_of_the_mean_size": 11.1, "mean_absolute_difference_in_changes_between_members_as_percent_of_their_mean_size": 22.2}, "rev-vdW-DF2 against r²SCAN+rVV10": {"on_each_member's_sign": {"agree": 2, "disagree": 0}, "on_each_pair's_order": {"agree": 1, "disagree": 0}, "mean_difference": 0.13, "mean_absolute_difference_as_percent_of_the_mean_size": 20.6, "mean_absolute_difference_in_changes_between_members_as_percent_of_their_mean_size": 22.2}, "ωB97M-V against r²SCAN+rVV10": {"on_each_member's_sign": {"agree": 2, "disagree": 0}, "on_each_pair's_order": {"agree": 1, "disagree": 0}, "mean_difference": 0.125, "mean_absolute_difference_as_percent_of_the_mean_size": 19.8, "mean_absolute_difference_in_changes_between_members_as_percent_of_their_mean_size": 5.6}, "CCSD(T) on a cluster against r²SCAN+rVV10": {"on_each_member's_sign": {"agree": 2, "disagree": 0}, "on_each_pair's_order": {"agree": 1, "disagree": 0}, "mean_difference": 0.14, "mean_absolute_difference_as_percent_of_the_mean_size": 22.2, "mean_absolute_difference_in_changes_between_members_as_percent_of_their_mean_size": 11.1}, "RPBE against r²SCAN+rVV10": {"on_each_member's_sign": {"agree": 0, "disagree": 2}, "on_each_pair's_order": {"agree": 1, "disagree": 0}, "mean_difference": 1.75, "mean_absolute_difference_as_percent_of_the_mean_size": 278.6, "mean_absolute_difference_in_changes_between_members_as_percent_of_their_mean_size": 16.7}}}, {"quantity": "the adsorption energy, in eV", "methods_and_checks": ["Plane-wave PAW DFT on slabs in the DFT code, with no zero-point terms. A learned potential proposed the structures, r²SCAN+rVV10 converged them, and any other method is a single point on those. This sort of step missed our check against measurements. Against 4 measured apparent activation energies, of silanes with silica's OH and of water with Al–CH₃, with zero-point terms added, r²SCAN+rVV10 was off by 0.27 eV on average (31% of their mean size), and too low in 2. On the same structures the error was 0.26 eV (30%) in HSE06-D3(BJ), 0.28 eV (33%) in rev-vdW-DF2, 0.48 eV (56%) in RPBE. Of 5 differences over 0.3 eV between those cases, r²SCAN+rVV10 had the right sign in 3, and was off by 0.45 eV (55%) on average. One reference was measured in supercritical CO₂, and one is our slope through two measured rates. No barrier of a metal precursor, or on a nitride, was checked. As a rough test of energies, one molecule's ligand exchanges in r²SCAN+rVV10 released this share of a whole cycle's measured heat, which includes the film's condensation: 72% for Al₂O₃. RPBE has no dispersion term, so can put a state that dispersion binds, as it does a large adsorbed molecule, far too high. The methods' agreement is therefore also counted without it. A value “on a cluster” is a hybrid's on the slab, corrected to the named method on a cluster that is cut from it, and so isn't independent of that hybrid's."], "members": [{"member": "NMe₂", "note": "Its own record lists a doubt.", "r²SCAN+rVV10": -1.81, "CCSD(T) on a cluster": -1.72, "HSE06-D3(BJ)": -1.83, "rev-vdW-DF2": -1.72, "RPBE": -0.24, "ωB97M-V": -1.72}, {"member": "OMe", "note": "Its own record lists a doubt.", "r²SCAN+rVV10": -1.68, "CCSD(T) on a cluster": -1.6, "HSE06-D3(BJ)": -1.72, "rev-vdW-DF2": -1.61, "RPBE": -0.33, "ωB97M-V": -1.61}], "agreement": {"margin": 0.03, "all methods but CCSD(T) on a cluster and RPBE": {"on_each_member's_sign": {"agree": 2, "disagree": 0}, "on_each_pair's_order": {"agree": 1, "disagree": 0}}, "all methods": {"on_each_member's_sign": {"agree": 2, "disagree": 0}, "on_each_pair's_order": {"agree": 0, "disagree": 1}}, "HSE06-D3(BJ) against r²SCAN+rVV10": {"on_each_member's_sign": {"agree": 2, "disagree": 0}, "on_each_pair's_order": {"agree": 1, "disagree": 0}, "mean_difference": -0.03, "mean_absolute_difference_as_percent_of_the_mean_size": 1.7, "mean_absolute_difference_in_changes_between_members_as_percent_of_their_mean_size": 15.4}, "rev-vdW-DF2 against r²SCAN+rVV10": {"on_each_member's_sign": {"agree": 2, "disagree": 0}, "on_each_pair's_order": {"agree": 1, "disagree": 0}, "mean_difference": 0.08, "mean_absolute_difference_as_percent_of_the_mean_size": 4.6, "mean_absolute_difference_in_changes_between_members_as_percent_of_their_mean_size": 15.4}, "ωB97M-V against r²SCAN+rVV10": {"on_each_member's_sign": {"agree": 2, "disagree": 0}, "on_each_pair's_order": {"agree": 1, "disagree": 0}, "mean_difference": 0.08, "mean_absolute_difference_as_percent_of_the_mean_size": 4.6, "mean_absolute_difference_in_changes_between_members_as_percent_of_their_mean_size": 15.4}, "CCSD(T) on a cluster against r²SCAN+rVV10": {"on_each_member's_sign": {"agree": 2, "disagree": 0}, "on_each_pair's_order": {"agree": 1, "disagree": 0}, "mean_difference": 0.085, "mean_absolute_difference_as_percent_of_the_mean_size": 4.9, "mean_absolute_difference_in_changes_between_members_as_percent_of_their_mean_size": 7.7}, "RPBE against r²SCAN+rVV10": {"on_each_member's_sign": {"agree": 2, "disagree": 0}, "on_each_pair's_order": {"agree": 0, "disagree": 1}, "mean_difference": 1.46, "mean_absolute_difference_as_percent_of_the_mean_size": 83.7, "mean_absolute_difference_in_changes_between_members_as_percent_of_their_mean_size": 169.2}}}, {"quantity": "the reaction energy, in eV", "methods_and_checks": ["Plane-wave PAW DFT on slabs in the DFT code, with no zero-point terms. A learned potential proposed the structures, r²SCAN+rVV10 converged them, and any other method is a single point on those. This sort of step missed our check against measurements. Against 4 measured apparent activation energies, of silanes with silica's OH and of water with Al–CH₃, with zero-point terms added, r²SCAN+rVV10 was off by 0.27 eV on average (31% of their mean size), and too low in 2. On the same structures the error was 0.26 eV (30%) in HSE06-D3(BJ), 0.28 eV (33%) in rev-vdW-DF2, 0.48 eV (56%) in RPBE. Of 5 differences over 0.3 eV between those cases, r²SCAN+rVV10 had the right sign in 3, and was off by 0.45 eV (55%) on average. One reference was measured in supercritical CO₂, and one is our slope through two measured rates. No barrier of a metal precursor, or on a nitride, was checked. As a rough test of energies, one molecule's ligand exchanges in r²SCAN+rVV10 released this share of a whole cycle's measured heat, which includes the film's condensation: 72% for Al₂O₃. RPBE has no dispersion term, so can put a state that dispersion binds, as it does a large adsorbed molecule, far too high. The methods' agreement is therefore also counted without it. A value “on a cluster” is a hybrid's on the slab, corrected to the named method on a cluster that is cut from it, and so isn't independent of that hybrid's."], "members": [{"member": "NMe₂", "note": "Its own record lists a doubt.", "r²SCAN+rVV10": -1.01, "HSE06-D3(BJ)": -1.1, "rev-vdW-DF2": -0.94, "RPBE": -0.68, "ωB97M-V": -1.03}, {"member": "OMe", "note": "Its own record lists a doubt.", "r²SCAN+rVV10": -0.45, "HSE06-D3(BJ)": -0.59, "rev-vdW-DF2": -0.42, "RPBE": -0.09, "ωB97M-V": -0.49}], "agreement": {"margin": 0.03, "all methods but RPBE": {"on_each_member's_sign": {"agree": 2, "disagree": 0}, "on_each_pair's_order": {"agree": 1, "disagree": 0}}, "all methods": {"on_each_member's_sign": {"agree": 2, "disagree": 0}, "on_each_pair's_order": {"agree": 1, "disagree": 0}}, "HSE06-D3(BJ) against r²SCAN+rVV10": {"on_each_member's_sign": {"agree": 2, "disagree": 0}, "on_each_pair's_order": {"agree": 1, "disagree": 0}, "mean_difference": -0.115, "mean_absolute_difference_as_percent_of_the_mean_size": 15.8, "mean_absolute_difference_in_changes_between_members_as_percent_of_their_mean_size": 8.9}, "rev-vdW-DF2 against r²SCAN+rVV10": {"on_each_member's_sign": {"agree": 2, "disagree": 0}, "on_each_pair's_order": {"agree": 1, "disagree": 0}, "mean_difference": 0.05, "mean_absolute_difference_as_percent_of_the_mean_size": 6.8, "mean_absolute_difference_in_changes_between_members_as_percent_of_their_mean_size": 7.1}, "ωB97M-V against r²SCAN+rVV10": {"on_each_member's_sign": {"agree": 2, "disagree": 0}, "on_each_pair's_order": {"agree": 1, "disagree": 0}, "mean_difference": -0.03, "mean_absolute_difference_as_percent_of_the_mean_size": 4.1, "mean_absolute_difference_in_changes_between_members_as_percent_of_their_mean_size": 3.6}, "RPBE against r²SCAN+rVV10": {"on_each_member's_sign": {"agree": 2, "disagree": 0}, "on_each_pair's_order": {"agree": 1, "disagree": 0}, "mean_difference": 0.345, "mean_absolute_difference_as_percent_of_the_mean_size": 47.3, "mean_absolute_difference_in_changes_between_members_as_percent_of_their_mean_size": 5.4}}}]}